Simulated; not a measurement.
{"formula": "Ca2MnN3", "space_group": "Cmce", "property": "orbital make-up of the electronic states", "method": {"name": "r²SCAN, with Löwdin's projections of the states", "program": "our DFT code", "known_error": "In our tests on 61 crystals, our DFT code and VASP agreed within 0.05 eV on a centre and 1 point on a share nine times in ten, but another choice of orbitals often changes a share by 10 to 60% of itself, and typically moves a centre by 0.1 eV, or by 0.3 for an early metal's d and 0.7 for a metal's p."}, "notes": ["Our DFT code projects the states on free atoms' orbitals, made orthogonal by Löwdin's method, and our own script averages over energy, so counts and shares are approximate.", "A shell's centre is the mean energy of the middle 80% of its filled states, over all its element's atoms, and its marks are the means around their 10% and 90% points. Its count includes its share of the bonds, so a formally empty shell has one too.", "What a shell has below the lowest energy that is counted, as in the 2s bands of N, O and F, is left out, so its count can be short.", "Energies are from the valence-band top, and states are counted down to −12 eV. A shell may have gaps between its marks, so its centre is a mean and needn't be a level. Weight in a distant band can pull a mark far out, and the centre too.", "The shares of the highest filled and the lowest empty state are means over any states that are degenerate with them. Those within 0.3 eV can differ, since a flatter band nearby can outweigh that state.", "The rest of the states lies in shells that aren't named, such as most elements' outer s, or in no orbital, as between the atoms. Most metals' empty p shells aren't projected on, so their neighbours' counts and shares take in part of that weight.", "The empty d shell of Ca is projected on for the shares, and not for the counts.", "The d shell of Ca is wide enough to take in part of the neighbours' states, so its weight in the filled states can be too high.", "The remaining notes are on the crystal's structure and ground state.", "r²SCAN can choose the wrong magnetic order, or give one to a crystal that really has none."], "caution": "The crystal's structure or ground state is in some doubt; see the notes after the results.", "values": {"filled_shells": {"Mn 3d": {"electrons_per_atom": 5.1, "centre_eV": -4.12, "lower_mark_eV": -5.7, "upper_mark_eV": -0.7}, "N 2p": {"electrons_per_atom": 4.4, "centre_eV": -3.39, "lower_mark_eV": -5.5, "upper_mark_eV": -1.2}}, "shares_within_0.3_eV_of_the_valence_band_top_percent": {"N 2p": 50, "Mn 3d": 39, "Ca 3d": 8, "the rest": 3}, "shares_within_0.3_eV_of_the_conduction_band_bottom_percent": {"Mn 3d": 52, "N 2p": 24, "Ca 3d": 16, "the rest": 8}, "shares_of_the_highest_filled_state_percent": {"N 2p": 55, "Mn 3d": 38, "Ca 3d": 4, "the rest": 3}, "shares_of_the_lowest_empty_state_percent": {"Mn 3d": 52, "Ca 3d": 24, "N 2p": 17, "the rest": 7}}, "structure": {"cell": {"a": 5.404, "b": 10.38, "c": 11.543}, "sites": [["Ca", "8f", 0, 0.049, 0.1455], ["Ca", "8f", 0, 0.1388, 0.5764], ["Mn", "8f", 0, 0.2482, 0.3384], ["N", "8e", 0.25, 0.2964, 0.25], ["N", "8f", 0, 0.0833, 0.3643], ["N", "8f", 0, 0.1567, 0.9619]], "relaxed_in": "r²SCAN", "starting_structure": "a calculated one from the Materials Project"}, "ground_state": {"method": "r²SCAN", "program": "our DFT code", "energy_above_hull_meV_per_atom": 0, "magnetic_order": "antiferromagnetic"}, "notes_on_the_results": {"notes": ["The remaining notes are on the crystal's structure and ground state.", "Without a U, the gap in r²SCAN of a compound with moments on an open d shell can be several times too narrow."]}, "run_times": {"this_property": ["Our DFT code, r²SCAN single point with density of states, 2 runs (48 atoms, 54 k-points, 300-point k-mesh for the density of states, spin-polarised): 2.8 to 3.6 min each on 16 vCPUs (AMD EPYC).", "Of these, the runs added for the analysis of the shells (methods run: r²SCAN) used 57 vCPU-minutes.", "Of these, the runs added for the analysis of the band edges (methods run: r²SCAN) used 45 vCPU-minutes.", "A calculation may also rest on runs that weren't added for it."]}}